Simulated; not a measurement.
{"formula": "BaZr2F11", "space_group": "Ibam", "property": "surface energy and work function", "of": {"face": "(0 1 0)", "termination": "F, with 2 F at 0.28 Å beneath it as cut"}, "method": {"name": "r²SCAN on a slab", "program": "dft", "known_error": "In our r²SCAN tests on four faces of Fe and Ni, work functions were 0.25 to 1.0 eV too low, and Fe's mean surface energy matched measurement; other magnets' are untested."}, "notes": ["The slab was started in the crystal's magnetic order, and no other was tried at the face.", "The surface stress is rough: in our test on one face of a metal, it went from 0.8 to 1.9 N/m with the mesh and the thickness.", "The cut breaks 12.6 Zr–F (2.03 to 2.18 Å) bonds per nm², for the two new faces together.", "The slab is bare and stoichiometric. A learned potential (PET-OMat) chose its cut and starting positions, from which r²SCAN relaxed it, with its middle held. A reconstruction may have been missed, and no other thickness was tried.", "The remaining notes are on the crystal's structure and ground state.", "r²SCAN can give a metal moments that are too large, or that the real one lacks, and can choose the wrong order."], "caution": "Some of these results are doubtful; see the notes after them.", "structure": {"cell": {"a": 7.89, "b": 10.523, "c": 12.088}, "sites": [["Ba", "4a", 0, 0, 0.25], ["Zr", "8j", 0.1293, 0.3235, 0], ["F", "4d", 0.5, 0, 0], ["F", "8j", 0.132, 0.7188, 0], ["F", "16k", 0.1027, 0.1921, 0.1221], ["F", "16k", 0.2465, 0.0832, 0.381]], "relaxed_in": "r²SCAN", "starting_structure": "a calculated one from the Alexandria database", "slab": {"atoms": 56, "thickness_A": 10.5, "surface_cell": {"a": 7.89, "b": 12.09, "gamma": 90.0}}}, "values": {"surface_energy_J_per_m2": 0.34, "work_function_eV": null, "tensile_surface_stress_averaged_over_directions_N_per_m": -0.5, "outer_atoms_move_out_from_slab_middle_A": {"F": 0.61}}, "ground_state": {"method": "r²SCAN", "program": "dft", "energy_above_hull_meV_per_atom": 106, "magnetic_order": "ferromagnetic", "kind_of_order_is_decided_in_this_method": false}, "notes_on_the_results": {"notes": ["The crystal has next to no gap, but the slab has one of 0.72 eV, and its Fermi level is taken at the middle of that. So its levels are unreliable, and aren't given as values.", "By its gap, even the slab's middle seems to have lost the crystal's carriers. So the surface energy and stress may depend on the slab's thickness, and needn't be a thick crystal's.", "Relaxing forms new Zr–F bonds of 2.18 Å in place of severed ones.", "It moves F atoms by up to 1.8 Å, so the values are of a face that has rearranged, and may no longer end as it was cut.", "Relaxed in a learned potential, the crystal itself gains a little by distorting, which may have lowered this surface energy by up to 0.03 J/m².", "The atoms of so soft a crystal can stay where the learned potential left them, with forces under the limit, so the outer atoms' moves are unsure.", "Another cut of this face, which the learned potential puts about as low or lower, wasn't calculated to the end or failed a check.", "The remaining notes are on the crystal's structure and ground state.", "The magnetic order is undecided, since a rougher run with opposed spins, which are slight within the atomic spheres, ended near or below parallel spins and wasn't followed up.", "The ground state's Fermi level lies about 0.1 eV below a gap of about 6.8 eV, with 2 holes between them for every 28 atoms. The crystal's carriers and moments are those of holes in its anions' p bands. A functional without exact exchange spreads such holes too far, and so can a hybrid on the same symmetric structure. A real crystal would probably trap them, on single anions or in bonds between two, and not be a magnetic metal."]}, "run_times": {"this_property": ["The learned potential PET-OMat, first guess at the structure, which DFT may not use (28 atoms): 10 s on 4 vCPUs (Intel Xeon).", "The learned potential PET-OMat, screening and relaxations of candidate slabs, 3 runs: from 4.4 min (at most 96 atoms, 1 face) to 9.4 min (at most 96 atoms, 11 faces) on 16 vCPUs (AMD EPYC), summing to 20 min.", "r²SCAN relaxation in a fixed cell, 2 runs (56 atoms, 15 k-points, spin-polarised, cell with vacuum): 3.0 min (9 steps) and 7.0 min (11 steps) on 16 vCPUs (Intel Xeon).", "r²SCAN single point, 3 runs (spin-polarised): from 2.4 min to 9.3 min (both of those: 56 atoms, 35 k-points, cell with vacuum) on 16 vCPUs (Intel Xeon), summing to 17 min.", "r²SCAN single point with band energies (56 atoms, 35 k-points, bands at 14 k-points, spin-polarised, cell with vacuum): 1.8 min on 16 vCPUs (Intel Xeon).", "Together these used 13 vCPU-hours.", "These runs were for 2 cuts of its faces together."]}}